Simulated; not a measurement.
{"title": "Co-reactant's ligand exchange, on α-cristobalite SiO₂(101) with 4.9 single silanols per nm²: first Si(nPr)(OMe)₃ binds at O–H and loses OMe as MeOH; and in this step H₂O replaces the grafted group's OMe with OH, releasing MeOH, helped by one H₂O from the gas, which passes the proton on", "sort": "co-reactant's ligand exchange", "process": "Steps of this sort occur in a co-reactant's half-cycle of atomic layer deposition. These molecules and this surface are one of many combinations that were calculated for comparison, and need not be a working process.", "equation": "O–Si(nPr)(OMe)₂* + H₂O + H₂O → O–Si(nPr)(OH)(OMe)* + MeOH + H₂O", "notation": "A star marks what is bound to the surface. The atoms before a grafted atom count the surface's hydrogens that its ligands have taken, and it may be bonded to more. nPr is propyl and OMe is methoxo. Energies from the gas include the helping molecule's own adsorption.", "surface": "α-cristobalite SiO₂(101) with 4.9 single silanols per nm², carrying the product of O–H* + Si(nPr)(OMe)₃ → O–Si(nPr)(OMe)₂* + MeOH. Its Si atom is bonded to one O of the face's own", "molecules": ["Si(nPr)(OMe)₃, trimethoxy(propyl)silane", "H₂O, water", "MeOH, methanol"], "series": [{"series": "on α-cristobalite SiO₂(101) with 4.9 single silanols per nm²: first Si(nPr)L₃ binds at O–H and loses L as HL; and in this step H₂O replaces the grafted group's L with OH, releasing HL, helped by one H₂O from the gas, which passes the proton on", "what_changes": "the ligand L", "here": "OMe"}, {"series": "on α-cristobalite SiO₂(101) with 4.9 single silanols per nm²: first a precursor of Si binds at O–H and loses OMe as MeOH; and in this step H₂O replaces the grafted group's OMe with OH, releasing MeOH, helped by one H₂O from the gas, which passes the proton on", "what_changes": "the rest of the precursor", "here": "Si(nPr)(OMe)₃"}, {"series": "on α-cristobalite SiO₂(101) with 4.9 single silanols per nm²: first Si(nPr)(OMe)₃ binds at O–H and loses OMe as MeOH; and in this step H₂O replaces the grafted group's OMe with OH, releasing MeOH, with or without a helper, whose own adsorption counts in energies from the gas", "what_changes": "the helping molecule", "here": "one H₂O from the gas, which passes the proton on"}], "method": {"slab": "The slab was cut from the bulk crystal, with two sheets of tetrahedra. Its lowest layers are held at the bulk's places, and their cut bonds are capped with H. Its top was annealed with the learned potential PET-MAD-S 1.6, and r²SCAN+rVV10 then chose among several forms. The cell has r²SCAN+rVV10's own lattice constants. For this record DFT relaxed all but the 40 held atoms of the slab's 132 (Si₃₃C₅H₂₈O₆₆), in a periodic cell of 12.86 by 12.86 Å at 99° (1.63 nm²) that is 27.5 Å high.", "dft": "Plane-wave PAW DFT in our DFT code, with a cutoff of 540 eV (around which the plane waves fade out), the Γ point alone, Gaussian smearing of 0.01 eV and a dipole correction. Each gas is one molecule in a box, at the same cutoff. Structures were converged on r²SCAN+rVV10's own forces, to 0.03 eV/Å unless a doubt says otherwise, by our optimiser, in which a learned potential only chooses the next point. Each energy is then a single point with a search for lower electronic states, magnetic ones included. The values in HSE06-D3(BJ), rev-vdW-DF2, RPBE and ωB97M-V are such single points on r²SCAN+rVV10's structures, and not those methods' own minima or saddles. RPBE has no dispersion term, so can put a state that dispersion binds, as it does a large adsorbed molecule, far too high.", "search": "Paths were searched with the potential PET-MAD (PET-MAD-S 1.6, learned from r²SCAN without spin), with D3(BJ) added. From 2 choices of reacting atoms it relaxed 296 poses with the bonds half made, tried to climb from 44 of them to saddles, and drove the bonds from 20 other starts, and found 51 paths, repeats included. A second learned potential made 161 further searches for saddles and relaxed 200 poses of the adsorbed gas. 8 of the lowest paths were then tried in DFT. The record gives one that runs downhill from the gas if there is one, and otherwise the lowest, preferring those without side reactions. Each saddle has a negative curvature in DFT, and was followed down on both sides. A lower path, or another reaction altogether, may exist. Any barrier between the gas and the path's start wasn't searched for in DFT.", "clusters": "A value “on a cluster” is the slab's in ωB97M-V, plus the named method's less ωB97M-V's on C2H12O5Si, which is cut from each structure around the reacting atoms, with H on its 3 cut bonds. A gas is its own cluster. Those runs are our DFT code's, all-electron and scalar-relativistic, with the functionals in x2c-TZVPPall with added diffuse functions, and with no counterpoise correction. CCSD(T) is on restricted Hartree–Fock orbitals, with a frozen core and frozen natural orbitals, in x2c-TZVPPall, and MP2 adds the step to x2c-QZVPPall with diffuse functions, without extrapolating. Whatever the cluster leaves out, such as most of a molecule's binding by dispersion, stays the hybrid's. As a test of the cut, the change from r²SCAN+rVV10 to ωB97M-V in the barrier differs by 0.06 eV between cluster and slab, or 4% of that value.", "zero_point_terms": "They are harmonic, from the vibrations of 17 atoms at and around the reacting bonds, with all the others held. Each is for r²SCAN+rVV10's own states, and needn't suit a method whose value is between others.", "warnings": "The optimiser's points go through the program's interface for dynamics, which can warn of a trajectory's energy whenever the search jumps to an unrelated structure. A real change of electronic state at a given structure shows against its single point, and is then listed as a doubt."}, "known_errors": ["This sort of step missed our check against measurements. Against 4 measured apparent activation energies, of silanes with silica's OH and of water with Al–CH₃, with zero-point terms added, r²SCAN+rVV10 was off by 0.27 eV on average (31% of their mean size), and too low in 2. On the same structures the error was 0.26 eV (30%) in HSE06-D3(BJ), 0.28 eV (33%) in rev-vdW-DF2, 0.48 eV (56%) in RPBE. Of 5 differences over 0.3 eV between those cases, r²SCAN+rVV10 had the right sign in 3, and was off by 0.45 eV (55%) on average. One reference was measured in supercritical CO₂, and one is our slope through two measured rates. No barrier of a metal precursor, or on a nitride, was checked. As a rough test of energies, one molecule's ligand exchanges in r²SCAN+rVV10 released this share of a whole cycle's measured heat, which includes the film's condensation: 72% for Al₂O₃.", "In 97 random steps of this kind, searched with one potential, a second search with twice the tries found a path more than 0.1 eV lower, or one with no barrier, in 16, where barriers averaged 0.9 eV. Three slower ones hadn't ended, and neither search can find a mechanism that wasn't among its routes.", "On our structures, mostly of non-metals, VASP's single points repeated 133 of r²SCAN+rVV10's barriers to 0.008 eV on average (1% of their mean size), and 159 reaction energies to 0.012 eV (1%). A finer k-mesh moved such values by under 0.01 eV on average (under 1%), and by 0.17 eV at most.", "Energies are electronic ones, extrapolated to no smearing, with no zero-point, thermal or entropy terms and no spin–orbit coupling. They hold for this slab and coverage, and the slab's size wasn't varied for this case."], "reacting_bonds": {"site_and_mechanism": "at the grafted Si, with H₂O passing the proton on", "bonds_to_form": ["H134–O136", "H137–O129", "Si112–O133"], "bonds_to_break": ["O136–H137", "O133–H134", "Si112–O129"]}, "outcome": "Two saddles were found on the path.", "values": [{"quantity": "barrier", "definition": "The energy of saddle 1 less that of the adsorbed complex. It's the path's largest rise from a minimum to a later saddle. The path itself starts 0.08 eV above the latter, and no barrier between those two was calculated. In CCSD(T) on a cluster and ωB97M-V, another of the path's saddles or minima gives a larger value, which is the one given.", "eV": {"r²SCAN+rVV10": 1.29, "CCSD(T) on a cluster": 1.42, "HSE06-D3(BJ)": 1.46, "rev-vdW-DF2": 1.33, "RPBE": 1.58, "ωB97M-V": 1.35}, "agreement": "The slab's 4 methods with dispersion span 0.17 eV, or 13% of r²SCAN+rVV10's value.", "zero_point_term_to_add_eV": {"r²SCAN+rVV10": 0.01}}, {"quantity": "saddle's energy from the gas", "definition": "The energy of saddle 1 less that of the reactants apart. It's negative where the saddle lies below the gas's level. In CCSD(T) on a cluster and ωB97M-V, another of the path's saddles or minima gives a larger value, which is the one given.", "eV": {"r²SCAN+rVV10": 0.05, "CCSD(T) on a cluster": 0.31, "HSE06-D3(BJ)": 0.27, "rev-vdW-DF2": 0.19, "RPBE": 1.03, "ωB97M-V": 0.23}, "agreement": "The slab's 4 methods with dispersion agree on the sign, and span 0.22 eV. RPBE, without dispersion, has the same sign as r²SCAN+rVV10.", "zero_point_term_to_add_eV": {"r²SCAN+rVV10": 0.23}}, {"quantity": "reverse barrier", "definition": "The energy of saddle 1 less that of the path's end. It's the largest such rise on the way back from the path's end. In CCSD(T) on a cluster and ωB97M-V, another of the path's saddles or minima gives a larger value, which is the one given.", "eV": {"r²SCAN+rVV10": 1.08, "CCSD(T) on a cluster": 1.21, "HSE06-D3(BJ)": 1.2, "rev-vdW-DF2": 1.08, "RPBE": 1.35, "ωB97M-V": 1.15}, "agreement": "The slab's 4 methods with dispersion span 0.12 eV, or 11% of r²SCAN+rVV10's value.", "zero_point_term_to_add_eV": {"r²SCAN+rVV10": 0.02}}, {"quantity": "adsorption energy", "definition": "The energy of the adsorbed complex less that of the reactants apart. It's negative where the gas binds, before it reacts. Only places near the reacting sites were searched.", "eV": {"r²SCAN+rVV10": -1.25, "CCSD(T) on a cluster": -1.11, "HSE06-D3(BJ)": -1.18, "rev-vdW-DF2": -1.14, "RPBE": -0.55, "ωB97M-V": -1.12}, "agreement": "The slab's 4 methods with dispersion agree on the sign, and span 0.13 eV, or 10% of r²SCAN+rVV10's value. RPBE, without dispersion, has the same sign as r²SCAN+rVV10.", "zero_point_term_to_add_eV": {"r²SCAN+rVV10": 0.22}}, {"quantity": "reaction energy", "definition": "The energy of the products apart less that of the reactants apart. It's negative where the step releases energy. The surface after was relaxed from this path's end, and may not be in its lowest form.", "eV": {"r²SCAN+rVV10": 0.05, "CCSD(T) on a cluster": 0.1, "HSE06-D3(BJ)": 0.03, "rev-vdW-DF2": 0.06, "RPBE": -0.26, "ωB97M-V": 0.09}, "agreement": "The slab's 4 methods with dispersion agree on the sign, and span 0.06 eV. RPBE, without dispersion, has the opposite sign to r²SCAN+rVV10.", "zero_point_term_to_add_eV": {"r²SCAN+rVV10": 0.05}}, {"quantity": "reaction energy to the lowest product found", "definition": "The same equation's energy, to the lowest product of a separate search over sites and conformers, which a learned potential proposed and DFT relaxed. No path to that product was calculated. This case's series take this value. Its route or site, before it relaxed: at the grafted Si, with H₂O passing the proton on. In it Si112 is bonded to O98, O129, O133 and C115; O133 is bonded to H135 and Si112. It's the lower of the two in r²SCAN+rVV10, but in RPBE the product of the plain reaction energy lies lower.", "eV": {"r²SCAN+rVV10": -0.04, "HSE06-D3(BJ)": -0.04, "rev-vdW-DF2": -0.02, "RPBE": -0.17, "ωB97M-V": -0.02}, "agreement": "The slab's 4 methods with dispersion agree on the sign, and span 0.02 eV. RPBE, without dispersion, has the same sign as r²SCAN+rVV10."}, {"quantity": "reaction energy before anything leaves", "definition": "The energy of the path's end less that of the reactants apart.", "eV": {"r²SCAN+rVV10": -1.04, "CCSD(T) on a cluster": -0.89, "HSE06-D3(BJ)": -0.93, "rev-vdW-DF2": -0.9, "RPBE": -0.32, "ωB97M-V": -0.93}, "agreement": "The slab's 4 methods with dispersion agree on the sign, and span 0.14 eV, or 13% of r²SCAN+rVV10's value. RPBE, without dispersion, has the same sign as r²SCAN+rVV10.", "zero_point_term_to_add_eV": {"r²SCAN+rVV10": 0.21}}, {"quantity": "desorption energy of what leaves", "definition": "The energy of the products apart less that of the path's end. It includes the surface's relaxation afterwards, and no barrier to it was searched for.", "eV": {"r²SCAN+rVV10": 1.09, "CCSD(T) on a cluster": 1.0, "HSE06-D3(BJ)": 0.96, "rev-vdW-DF2": 0.96, "RPBE": 0.05, "ωB97M-V": 1.02}, "agreement": "The slab's 4 methods with dispersion agree on the sign, and span 0.13 eV, or 12% of r²SCAN+rVV10's value. RPBE, without dispersion, has the same sign as r²SCAN+rVV10.", "zero_point_term_to_add_eV": {"r²SCAN+rVV10": -0.16}}], "rate_constants": {"about": "log₁₀ of rates in s⁻¹ over one saddle at one site, by harmonic transition-state theory. Each takes its method's energies, and r²SCAN+rVV10's quantum vibrations of the atoms that the zero-point terms cover, with those under 50 cm⁻¹ raised to that. The spread is that of the methods with dispersion. It isn't the whole error, since tunnelling, other paths, anharmonic motion and the other atoms' entropy are left out. None is given where a barrier is too low for the theory, or from a molecule that the method binds by under 3kT. They haven't been checked against measurements, and aren't rates of growth or etching.", "tables": [{"of": "From the adsorbed complex over saddle 1. The molecule can desorb instead, so this doesn't rank gases by how readily they react. In CCSD(T) on a cluster and ωB97M-V another saddle or minimum gives a larger rise, so there the step is probably slower.", "rates": [{"celsius": 100, "log10_per_second": {"r²SCAN+rVV10": -5.9, "CCSD(T) on a cluster": -6.9, "HSE06-D3(BJ)": -8.1, "rev-vdW-DF2": -6.3, "RPBE": -9.7, "ωB97M-V": -6.0}, "spread_in_decades": 2.2}, {"celsius": 200, "log10_per_second": {"r²SCAN+rVV10": -2.2, "CCSD(T) on a cluster": -3.0, "HSE06-D3(BJ)": -4.0, "rev-vdW-DF2": -2.6, "RPBE": -5.3, "ωB97M-V": -2.3}, "spread_in_decades": 1.8}, {"celsius": 300, "log10_per_second": {"r²SCAN+rVV10": 0.1, "CCSD(T) on a cluster": -0.5, "HSE06-D3(BJ)": -1.3, "rev-vdW-DF2": -0.1, "RPBE": -2.4, "ωB97M-V": 0.1}, "spread_in_decades": 1.4}, {"celsius": 400, "log10_per_second": {"r²SCAN+rVV10": 1.8, "CCSD(T) on a cluster": 1.3, "HSE06-D3(BJ)": 0.6, "rev-vdW-DF2": 1.6, "RPBE": -0.3, "ωB97M-V": 1.8}, "spread_in_decades": 1.2}]}, {"of": "Backwards from the path's end over saddle 1. The molecule can desorb instead, so this doesn't rank gases by how readily they react. In CCSD(T) on a cluster and ωB97M-V another saddle or minimum gives a larger rise, so there the step is probably slower.", "rates": [{"celsius": 100, "log10_per_second": {"r²SCAN+rVV10": -3.6, "CCSD(T) on a cluster": -4.5, "HSE06-D3(BJ)": -5.2, "rev-vdW-DF2": -3.6, "RPBE": null, "ωB97M-V": -3.8}, "spread_in_decades": 1.6}, {"celsius": 200, "log10_per_second": {"r²SCAN+rVV10": -0.5, "CCSD(T) on a cluster": -1.2, "HSE06-D3(BJ)": -1.8, "rev-vdW-DF2": -0.5, "RPBE": null, "ωB97M-V": -0.7}, "spread_in_decades": 1.3}, {"celsius": 300, "log10_per_second": {"r²SCAN+rVV10": 1.5, "CCSD(T) on a cluster": 0.9, "HSE06-D3(BJ)": 0.4, "rev-vdW-DF2": 1.5, "RPBE": null, "ωB97M-V": 1.3}, "spread_in_decades": 1.1}, {"celsius": 400, "log10_per_second": {"r²SCAN+rVV10": 2.9, "CCSD(T) on a cluster": 2.4, "HSE06-D3(BJ)": 2.0, "rev-vdW-DF2": 2.9, "RPBE": null, "ωB97M-V": 2.7}, "spread_in_decades": 0.9}]}]}, "notes": ["Where two minima follow each other on the path, the saddle between them wasn't located. They can differ in conformation or in bonding."], "states": {"about": "All of these are r²SCAN+rVV10's, unless a key names another method. An atom's number is its place in the cell, and a bonded neighbour is any atom within about 1.3 times the sum of the covalent radii, which at a saddle can be a mere contact. Energies count from the surface before the step, with any arriving gas far away. An imaginary wavenumber is from DFT's curvature along a direction that the optimiser's model gave, so its size is a lower limit. Stiff vibrations are the harmonic ones above 1300 cm⁻¹, of the atoms around the reacting bonds alone. A slab's gap and edges are those of the whole thin slab at its k-points, surface states and underside included, so they aren't the material's own. Where a molecule has no bound empty level, its LUMO is a state of its box. The dipole is the whole cell's, and is positive where its positive end is on top.", "in_order": [{"state": "the surface before the step", "is": "a minimum", "lengths_Å": {"Si112–O129": 1.64}, "bonded_neighbours_Å": {"Si112": "O98 1.62, O129 1.64, O124 1.64, C115 1.86", "O129": "C128 1.43, Si112 1.64"}, "bader_charges_e": {"Si112": 3.22, "O129": -1.42}, "gap_eV": {"r²SCAN+rVV10": 6.18, "HSE06-D3(BJ)": 7.07}, "band_edges_from_the_vacuum_eV": {"r²SCAN+rVV10": {"highest_filled": -7.12, "lowest_empty": -0.93}, "HSE06-D3(BJ)": {"highest_filled": -7.84, "lowest_empty": -0.77}}, "dipole_e_Å": 0.48}, {"state": "the first arriving gas", "is": "a molecule of H₂O", "lengths_Å": {"O133–H134": 0.96}, "stiff_vibrations_per_cm": [1642, 3811, 3913], "bonded_neighbours_Å": {"O133": "H134 0.96, H135 0.96", "H134": "O133 0.96"}, "bader_charges_e": {"O133": -1.13, "H134": 0.57}, "homo_lumo_gap_eV": {"r²SCAN+rVV10": 7.22, "HSE06-D3(BJ)": 7.97}}, {"state": "the second arriving gas", "is": "a molecule of H₂O", "lengths_Å": {"O136–H137": 0.96}, "stiff_vibrations_per_cm": [1642, 3811, 3913], "bonded_neighbours_Å": {"O136": "H137 0.96, H138 0.96", "H137": "O136 0.96"}, "bader_charges_e": {"O136": -1.13, "H137": 0.57}, "homo_lumo_gap_eV": {"r²SCAN+rVV10": 7.22, "HSE06-D3(BJ)": 7.97}}, {"state": "the adsorbed complex", "is": "a minimum off the path, the lowest that was found with the gas whole, which may lie at another site", "energy_eV": -1.25, "lengths_Å": {"H134–O136": 1.93, "O136–H137": 0.97, "O133–H134": 0.98, "H138–O100": 1.73, "O136–H111": 1.76}, "bonded_neighbours_Å": {"O100": "H103 0.98, Si76 1.62", "H111": "O107 0.98", "O133": "H135 0.96, H134 0.98", "H134": "O133 0.98", "O136": "H137 0.97, H138 0.98", "H137": "O136 0.97", "H138": "O136 0.98"}, "bader_charges_e": {"O100": -1.49, "H111": 0.65, "O133": -1.18, "H134": 0.61, "O136": -1.24, "H137": 0.62, "H138": 0.62, "sum over the atoms from the gas": 0.02}, "gap_eV": {"r²SCAN+rVV10": 6.14, "HSE06-D3(BJ)": 6.92}, "dipole_e_Å": 0.64}, {"state": "the path's start", "is": "a minimum", "energy_eV": -1.17, "lengths_Å": {"H134–O136": 2.77, "H137–O129": 4.08, "Si112–O133": 5.51, "O136–H137": 1.0, "O133–H134": 0.97, "Si112–O129": 1.64}}, {"state": "saddle 1", "is": "a saddle", "energy_eV": 0.05, "lengths_Å": {"H134–O136": 2.1, "H137–O129": 1.59, "Si112–O133": 2.27, "O136–H137": 1.0, "O133–H134": 0.97, "Si112–O129": 1.71}, "angles_deg": {"H137–O136–H134": 64, "O133–H134–O136": 147, "O136–H137–O129": 171, "Si112–O129–H137": 137, "H134–O133–Si112": 112, "O129–Si112–O133": 75}, "imaginary_wavenumber_per_cm": 106, "bonded_neighbours_Å": {"Si112": "O98 1.67, O124 1.68, O129 1.71, O133 2.27, C115 1.87", "O129": "C128 1.43, Si112 1.71", "O133": "H134 0.97, H135 0.98, Si112 2.27", "H134": "O133 0.97", "O136": "H138 0.96, H137 1.00", "H137": "O136 1.00"}, "bader_charges_e": {"Si112": 3.21, "O129": -1.39, "O133": -1.23, "H134": 0.61, "O136": -1.22, "H137": 0.64}, "gap_eV": {"r²SCAN+rVV10": 5.71, "HSE06-D3(BJ)": 6.5}, "dipole_e_Å": 0.56}, {"state": "intermediate 1", "is": "a minimum", "energy_eV": -0.13, "lengths_Å": {"H134–O136": 1.68, "H137–O129": 1.48, "Si112–O133": 1.82, "O136–H137": 1.03, "O133–H134": 0.99, "Si112–O129": 1.79}}, {"state": "intermediate 2", "is": "a minimum", "energy_eV": -0.13, "lengths_Å": {"H134–O136": 1.67, "H137–O129": 1.48, "Si112–O133": 1.82, "O136–H137": 1.03, "O133–H134": 1.0, "Si112–O129": 1.8}}, {"state": "saddle 2", "is": "a saddle", "energy_eV": -0.09, "lengths_Å": {"H134–O136": 1.43, "H137–O129": 1.21, "Si112–O133": 1.77, "O136–H137": 1.19, "O133–H134": 1.06, "Si112–O129": 1.88}, "angles_deg": {"H137–O136–H134": 76, "O133–H134–O136": 162, "O136–H137–O129": 161, "Si112–O129–H137": 119, "H134–O133–Si112": 119, "O129–Si112–O133": 82}, "imaginary_wavenumber_per_cm": 511, "bonded_neighbours_Å": {"Si112": "O98 1.65, O124 1.74, O133 1.77, O129 1.88, C115 1.88", "O129": "H137 1.21, C128 1.42, Si112 1.88", "O133": "H135 1.00, H134 1.06, Si112 1.77", "H134": "O133 1.06", "O136": "H138 0.96, H137 1.19", "H137": "O136 1.19, O129 1.21"}, "bader_charges_e": {"Si112": 3.23, "O129": -1.34, "O133": -1.41, "H134": 0.66, "O136": -1.23, "H137": 0.65}, "gap_eV": {"r²SCAN+rVV10": 5.36, "HSE06-D3(BJ)": 6.2}, "dipole_e_Å": 0.56}, {"state": "the path's end", "is": "a minimum", "energy_eV": -1.04, "lengths_Å": {"H134–O136": 0.98, "H137–O129": 0.96, "Si112–O133": 1.64, "O136–H137": 2.4, "O133–H134": 1.79, "Si112–O129": 3.33}, "bonded_neighbours_Å": {"Si112": "O98 1.62, O133 1.64, O124 1.66, C115 1.84", "O129": "H137 0.96, C128 1.42", "O133": "H135 0.98, Si112 1.64", "H134": "O136 0.98", "O136": "H138 0.96, H134 0.98", "H137": "O129 0.96"}, "bader_charges_e": {"Si112": 3.23, "O129": -1.16, "O133": -1.47, "H134": 0.64, "O136": -1.21, "H137": 0.59}, "gap_eV": {"r²SCAN+rVV10": 5.27, "HSE06-D3(BJ)": 6.32}, "dipole_e_Å": 0.39}, {"state": "the surface after the step", "is": "a minimum", "lengths_Å": {"Si112–O133": 1.63}, "stiff_vibrations_per_cm": [1436, 3004, 3051, 3424], "bonded_neighbours_Å": {"Si112": "O98 1.63, O133 1.63, O124 1.66, C115 1.85", "O133": "H135 0.98, Si112 1.63"}, "bader_charges_e": {"Si112": 3.23, "O133": -1.49}, "gap_eV": {"r²SCAN+rVV10": 5.99, "HSE06-D3(BJ)": 6.87}, "band_edges_from_the_vacuum_eV": {"r²SCAN+rVV10": {"highest_filled": -7.11, "lowest_empty": -1.12}, "HSE06-D3(BJ)": {"highest_filled": -7.84, "lowest_empty": -0.97}}, "dipole_e_Å": 0.32}, {"state": "the first leaving gas", "is": "a molecule of CH₄O", "lengths_Å": {"H137–O129": 0.96}, "stiff_vibrations_per_cm": [1376, 1474, 1495, 1508, 2990, 3036, 3114, 3831], "bonded_neighbours_Å": {"O129": "H137 0.96, C128 1.42", "H137": "O129 0.96"}, "bader_charges_e": {"O129": -1.11, "H137": 0.56}, "homo_lumo_gap_eV": {"r²SCAN+rVV10": 6.43, "HSE06-D3(BJ)": 7.07}}, {"state": "the second leaving gas", "is": "a molecule of H₂O", "lengths_Å": {"H134–O136": 0.96}, "stiff_vibrations_per_cm": [1643, 3810, 3913], "bonded_neighbours_Å": {"H134": "O136 0.96", "O136": "H138 0.96, H134 0.96"}, "bader_charges_e": {"H134": 0.57, "O136": -1.14}, "homo_lumo_gap_eV": {"r²SCAN+rVV10": 7.22, "HSE06-D3(BJ)": 7.97}}]}, "structures": {"about": "Positions in Å of the reacting groups and the atoms that hold them, with the vacuum along +z. The slab is periodic in its plane, so two bonded atoms may be printed a cell apart. The minima and saddles are r²SCAN+rVV10's.", "the path's start": "O98 1.22 11.11 13.82; Si112 1.62 11.15 15.39; C115 0.33 10.36 16.45; O124 1.87 12.76 15.65; C128 3.36 9.21 16.26; O129 3.10 10.47 15.64; H130 2.87 9.16 17.24; H131 3.03 8.39 15.63; H132 4.44 9.14 16.40; O133 7.04 10.29 15.92; H134 7.86 10.17 15.42; H135 6.46 10.81 15.34; O136 6.68 7.68 15.74; H137 6.73 8.65 15.98; H138 6.73 7.16 16.54", "saddle 1": "O98 1.07 11.15 13.97; Si112 1.84 11.22 15.44; C115 0.70 11.40 16.90; O124 2.49 12.73 15.10; C128 1.21 8.59 15.42; O129 2.27 9.56 15.47; H130 0.73 8.52 16.40; H131 0.46 8.85 14.67; H132 1.64 7.63 15.15; O133 3.78 11.14 16.63; H134 4.01 10.23 16.88; H135 4.40 11.35 15.91; O136 4.36 8.26 16.26; H137 3.50 8.68 15.97; H138 4.13 7.50 16.80", "saddle 2": "O98 1.06 11.13 13.92; Si112 1.56 11.06 15.50; C115 0.46 11.23 17.01; O124 2.10 12.71 15.37; C128 0.08 8.53 15.42; O129 1.34 9.20 15.48; H130 -0.47 8.65 16.35; H131 -0.52 8.91 14.59; H132 0.26 7.46 15.26; O133 3.24 10.61 15.84; H134 3.49 9.58 15.90; H135 3.90 11.09 15.26; O136 3.44 8.15 15.76; H137 2.31 8.49 15.62; H138 3.56 7.63 16.56", "the path's end": "O98 1.11 11.23 13.91; Si112 1.70 11.42 15.41; C115 0.44 11.20 16.74; O124 2.28 12.97 15.36; C128 -0.96 8.28 15.25; O129 0.44 8.33 15.46; H130 -1.37 7.30 15.51; H131 -1.42 9.03 15.90; H132 -1.23 8.52 14.22; O133 2.98 10.43 15.69; H134 2.94 8.64 15.63; H135 3.76 10.71 15.17; O136 3.20 7.72 15.40; H137 0.87 7.74 14.83; H138 3.02 7.20 16.18"}, "run_times": ["search for the lowest product with the learned potential PET-MAD and D3(BJ), 2 runs (138 atoms): 727 to 911 s each on 16 vCPUs (AMD EPYC, Intel Xeon).", "first guesses at the step's saddles with the learned potential PET-MAD and D3(BJ), 2 runs (138 atoms): 530 to 552 s each on 16 vCPUs (AMD EPYC).", "relaxations with a learned potential, and not DFT, 3 runs (129 to 138 atoms): 39 to 53 s each on one shared H100.", "checks of the proposed structures with the learned potential PET-MAD and D3(BJ), 3 runs (138 atoms): 41 to 321 s each on 8 vCPUs (AMD EPYC, Intel Xeon).", "r²SCAN+rVV10 relaxation in our DFT code, with the learned potential PET-MAD choosing the steps, 15 runs (112 to 138 atoms): 32 to 159 s each on 16 vCPUs (AMD EPYC, Intel Xeon).", "r²SCAN+rVV10 single point in our DFT code, with a search for lower electronic states, 21 runs (112 to 138 atoms): 43 to 212 s each on 16 vCPUs (AMD EPYC, Intel Xeon, Intel Xeon 6975P-C).", "r²SCAN+rVV10 relaxation of a molecule in our DFT code, with the learned potential PET-MAD choosing the steps, 5 runs (3 to 26 atoms): 12 to 111 s each on 8 vCPUs (AMD EPYC, Intel Xeon).", "r²SCAN+rVV10 single point of a molecule in our DFT code, with a search for lower electronic states, 5 runs (3 to 26 atoms): 15 to 57 s each on 8 vCPUs (AMD EPYC, Intel Xeon).", "search for the step's paths with the learned potential PET-MAD and D3(BJ) (138 atoms): 20,455 s on 16 vCPUs (AMD EPYC).", "searches for saddles and their ends with a learned potential, and not DFT, 3 runs (138 atoms): 35 to 196 s each on one shared H100.", "turning groups about their bonds, with no energies: 3 s on 4 vCPUs (AMD EPYC).", "r²SCAN+rVV10 search for saddles and their ends in our DFT code, with the learned potential PET-MAD choosing the steps (138 atoms): 2,336 s on 16 vCPUs (AMD EPYC).", "rev-vdW-DF2 single point in our DFT code, with a search for lower electronic states, 2 runs (129 to 132 atoms): 71 to 110 s each on 16 vCPUs (Intel Xeon).", "RPBE single point in our DFT code, with a search for lower electronic states, 2 runs (129 to 132 atoms): 28 to 46 s each on 16 vCPUs (AMD EPYC).", "HSE06-D3(BJ) single point in our DFT code, with a search for lower electronic states, 2 runs (129 to 132 atoms): 211 to 415 s each on 16 vCPUs (AMD EPYC, Intel Xeon).", "ωB97M-V single point in our DFT code, with a search for lower electronic states, 2 runs (129 to 132 atoms): 563 to 1,047 s each on 16 vCPUs (AMD EPYC, Intel Xeon).", "rev-vdW-DF2 single point of a molecule in our DFT code, with a search for lower electronic states, 3 runs (3 to 6 atoms): 11 to 35 s each on 8 vCPUs (AMD EPYC, Intel Xeon).", "RPBE single point of a molecule in our DFT code, with a search for lower electronic states, 3 runs (3 to 6 atoms): 6 to 27 s each on 8 vCPUs (AMD EPYC, Intel Xeon).", "HSE06-D3(BJ) single point of a molecule in our DFT code, with a search for lower electronic states, 3 runs (3 to 6 atoms): 12 to 54 s each on 8 vCPUs (AMD EPYC, Intel Xeon).", "ωB97M-V single point of a molecule in our DFT code, with a search for lower electronic states, 3 runs (3 to 6 atoms): 34 to 165 s each on 8 vCPUs (AMD EPYC, Intel Xeon).", "rev-vdW-DF2 single points on 5 structures in our DFT code, with a search for lower electronic states (138 atoms): 331 s on 16 vCPUs (AMD EPYC).", "RPBE single points on 5 structures in our DFT code, with a search for lower electronic states (138 atoms): 190 s on 16 vCPUs (Intel Xeon).", "HSE06-D3(BJ) single points on 5 structures in our DFT code, with a search for lower electronic states (138 atoms): 1,511 s on 16 vCPUs (AMD EPYC).", "ωB97M-V single points on 5 structures in our DFT code, with a search for lower electronic states (138 atoms): 3,435 s on 16 vCPUs (AMD EPYC).", "r²SCAN+rVV10 force constants by finite differences in our DFT code, 6 runs (129 to 138 atoms): 561 to 1,819 s each on 16 vCPUs (AMD EPYC, Intel Xeon).", "r²SCAN+rVV10 force constants by finite differences in our DFT code, 3 runs (3 to 6 atoms): 35 to 175 s each on 8 vCPUs (AMD EPYC, Intel Xeon).", "single points of a molecule or a capped cluster in HSE06-D3(BJ), ωB97M-V, r²SCAN+rVV10, in a triple-zeta basis, in our DFT code, 9 runs (3 to 20 atoms): 4 to 45 s each on 8 vCPUs (AMD EPYC, Intel Xeon).", "CCSD(T) of a molecule or a capped cluster in a triple-zeta basis, with MP2 in a quadruple-zeta one, in our DFT code, 5 runs (14 to 20 atoms): 22 to 166 s each on 16 vCPUs (AMD EPYC, Intel Xeon).", "CCSD(T) of a molecule or a capped cluster in a triple-zeta basis, with MP2 in a quadruple-zeta one, in our DFT code, 4 runs (3 to 11 atoms): 4 to 132 s each on 8 vCPUs (AMD EPYC, Intel Xeon)."]}